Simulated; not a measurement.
{"material": "amorphous Al₆₂Zr₃₈ oxide", "family": "amorphous high-κ oxides", "design": {"base": "Al", "second": "Zr", "second_percent": 38, "third": null, "third_percent": 0, "fourth": null, "fourth_percent": 0, "nitrogen": 0}, "nominal_atomic_percent": {"Al": 23.05, "O": 62.83, "Zr": 14.13}, "method": "One cell of this glass, which learned potentials quenched from the melt and DFT then relaxed. One cell's values scatter about the glass's. Springs kept the hot anions from pairing. So fast a quench leaves more disorder than a real glass has, and the composition may really crystallise or unmix. VASP then calculated the cells in r²SCAN+rVV10 at one k-point, without spin. A cell counts as relaxed if no force is over 0.15 eV/Å. A learned potential proposes how the ions follow a strain or a field, and directions in which it slides are pinned. That can leave one cell's modulus a fifth too high. The moduli are Voigt's averages, an upper bound. Neighbours are counted within 1.32 times the cation's usual distance to its three nearest anions, and their means are over the cations. The mean bond length averages each kind of bond's median. The formation energy is from the elements' crystals and molecules, whose runs had their own cutoff and k-meshes, with no correction. The electrons' responses are plain r²SCAN's. The spectrum is of independent electrons on a finer mesh, with the empty bands raised by HSE06's shift. Tauc's line is fitted where α is 30,000 to 200,000 per cm, and no gap is given where it ends well below the cells' lowest transitions. The index is at 633 nm, from ε∞ in a finite field, with that spectrum's dispersion.", "check_against_measurements": {"summary": "Against measurements on dense films and bulk glasses of oxides and oxynitrides, this method's mean error, and its root-mean-square error in a change, were: density 1% low and 5% (45 cases); Young's modulus 18% low and 21% (29 cases); index 1% high and 3% (34 cases); dielectric constant κ 3% low and 37% (76 cases); Tauc gap 13% low and 23% (31 cases, and 1 with no value). Over amorphous materials of all sorts, they were 1% high and 2% for 50 bond lengths, and 1% high and 13% for 53 coordination numbers. No formation energy or thermal conductivity was compared.", "properties": {"density": {"bar": "met", "least_change_taken_as_resolved": "12%"}, "Young's modulus": {"bar": "missed, with an error in a change of 21% (23% among films), against a bar of 11% and 64% for predicting no change", "least_change_taken_as_resolved": "26%"}, "refractive index": {"bar": "missed, with an error in a change of 4.1% among films, against a bar of 3.5% and 19% for predicting no change", "least_change_taken_as_resolved": "7%"}, "dielectric constant κ": {"bar": "missed, with an error in a change of 37% (45% among films), against a bar of 15% and 90% for predicting no change", "least_change_taken_as_resolved": "57%"}, "Tauc gap": {"bar": "missed, with an error in a change of 23%, against a bar of 9% and 39% for predicting no change", "least_change_taken_as_resolved": "26%"}, "mean bond length": {"bar": "missed, with an error in a change of 2.7% among films, against a bar of 2% and 22% for predicting no change", "least_change_taken_as_resolved": "4%"}, "mean coordination number": {"bar": "missed, with an error in a change of 13% (15% among films), against a bar of 10% and 69% for predicting no change", "least_change_taken_as_resolved": "17%"}}}, "known_limit": "In the comparison with measurements, five of nine films with much La or Zr had a calculated κ of 1.6 to 1.8 times the measured one, though two of LaLuO₃ had a third too little. So a rise in κ that comes from adding either may not be real.", "atoms_in_the_cell": {"Al": 22, "O": 61, "Zr": 14}, "density_g_per_cm3": 4.205, "youngs_modulus_gpa": 130.868, "mean_coordination": 5.333, "mean_bond_length_angstrom": 1.952, "formation_energy_ev_per_atom": -3.401, "bulk_modulus_gpa": 91.147, "shear_modulus_gpa": 51.903, "failures": [], "structure_from_the_learned_potential": {"cubic_cell_side_angstrom": 10.409, "positions_angstrom": {"Al": [[6.652, 1.343, 8.656], [9.338, 3.167, 2.081], [6.716, 9.808, 3.418], [6.317, 5.537, 6.909], [4.809, 0.35, 7.027], [8.339, 0.361, 6.785], [5.651, 7.508, 2.321], [3.166, 2.071, 4.504], [1.74, 0.702, 2.16], [5.945, 6.643, 9.79], [6.479, 8.644, 7.774], [0.41, 2.377, 4.784], [4.823, 4.029, 2.516], [7.068, 2.411, 0.75], [8.105, 4.464, 9.136], [3.172, 4.693, 0.008], [9.839, 10.316, 4.054], [5.83, 9.708, 0.013], [5.961, 2.102, 5.132], [7.375, 5.502, 1.766], [4.881, 0.909, 2.106], [4.965, 3.566, 8.824]], "O": [[4.367, 1.429, 5.658], [9.728, 9.767, 10.117], [3.42, 3.091, 9.721], [8.301, 5.494, 3.308], [1.894, 5.258, 9.35], [6.698, 1.062, 6.55], [0.187, 8.817, 4.558], [1.877, 9.377, 2.229], [4.057, 0.042, 0.427], [1.09, 1.712, 8.427], [9.999, 7.797, 1.927], [6.774, 3.177, 9.381], [4.036, 8.024, 3.019], [7.762, 3.811, 1.571], [2.539, 3.756, 6.944], [6.333, 8.163, 3.962], [0.368, 6.237, 3.861], [9.646, 0.667, 5.649], [9.606, 3.56, 9.244], [2.719, 8.847, 5.204], [2.935, 6.124, 4.358], [7.403, 5.686, 10.294], [8.45, 1.118, 8.362], [7.004, 8.413, 9.787], [1.898, 3.411, 4.194], [1.749, 1.285, 5.36], [4.987, 7.662, 0.556], [3.418, 6.66, 6.854], [3.089, 10.39, 7.633], [6.108, 6.926, 8.006], [8.103, 9.008, 7.103], [2.112, 6.716, 1.746], [7.46, 7.365, 1.828], [0.345, 4.013, 1.576], [5.67, 5.586, 2.312], [4.758, 5.216, 9.761], [6.675, 0.877, 10.402], [10.179, 3.395, 6.173], [7.058, 3.481, 5.243], [5.891, 9.739, 1.866], [5.529, 5.999, 5.413], [8.871, 1.794, 1.056], [5.32, 9.082, 6.366], [3.292, 1.237, 2.893], [6.059, 0.987, 3.708], [3.266, 4.337, 1.731], [0.468, 5.813, 7.171], [4.522, 3.428, 4.204], [0.654, 8.455, 7.356], [2.445, 8.256, 9.52], [5.463, 2.566, 1.632], [5.16, 4.28, 7.239], [7.962, 5.08, 7.448], [1.486, 1.155, 0.486], [8.587, 6.639, 5.52], [0.388, 1.1, 3.213], [4.888, 1.803, 8.318], [8.412, 9.644, 3.413], [9.492, 3.148, 3.824], [5.712, 10.025, 8.552], [9.507, 6.926, 9.196]], "Zr": [[9.404, 7.264, 7.248], [3.663, 4.814, 5.758], [8.661, 4.517, 5.156], [8.911, 8.082, 0.256], [3.033, 8.307, 0.945], [1.59, 9.978, 6.352], [1.734, 7.789, 3.617], [4.552, 7.74, 5.079], [1.976, 6.902, 8.147], [2.928, 1.192, 9.362], [1.535, 4.901, 2.793], [8.896, 7.424, 3.542], [9.953, 1.277, 9.829], [0.775, 3.848, 7.885]]}}, "structure_relaxed_by_dft": {"cubic_cell_side_angstrom": 10.398, "positions_angstrom": {"Al": [[6.642, 1.34, 8.651], [9.343, 3.162, 2.071], [6.701, 9.803, 3.418], [6.316, 5.526, 6.888], [4.805, 0.351, 7.017], [8.32, 0.367, 6.766], [5.646, 7.499, 2.313], [3.162, 2.065, 4.498], [1.737, 0.705, 2.156], [5.944, 6.631, 9.773], [6.468, 8.633, 7.76], [0.415, 2.372, 4.78], [4.817, 4.027, 2.516], [7.062, 2.407, 0.754], [8.099, 4.454, 9.134], [3.165, 4.692, 0.011], [9.824, 10.313, 4.043], [5.829, 9.689, 0.009], [5.942, 2.118, 5.121], [7.369, 5.492, 1.765], [4.875, 0.908, 2.089], [4.954, 3.56, 8.817]], "O": [[4.356, 1.438, 5.659], [9.72, 9.751, 10.092], [3.411, 3.09, 9.718], [8.295, 5.49, 3.301], [1.882, 5.253, 9.347], [6.677, 1.067, 6.541], [0.174, 8.817, 4.563], [1.868, 9.371, 2.229], [4.056, 0.044, 0.431], [1.088, 1.701, 8.408], [9.998, 7.801, 1.948], [6.766, 3.173, 9.372], [4.03, 8.018, 3.005], [7.767, 3.807, 1.561], [2.546, 3.74, 6.945], [6.329, 8.152, 3.958], [0.36, 6.225, 3.869], [9.623, 0.685, 5.63], [9.594, 3.542, 9.239], [2.711, 8.829, 5.192], [2.93, 6.119, 4.347], [7.396, 5.678, 10.282], [8.435, 1.11, 8.35], [7.005, 8.395, 9.762], [1.908, 3.406, 4.195], [1.748, 1.276, 5.353], [4.988, 7.654, 0.545], [3.406, 6.643, 6.853], [3.092, 10.369, 7.626], [6.099, 6.914, 7.987], [8.089, 9.003, 7.083], [2.102, 6.711, 1.737], [7.451, 7.358, 1.826], [0.357, 4.008, 1.55], [5.663, 5.582, 2.308], [4.754, 5.207, 9.749], [6.662, 0.874, 0.001], [10.179, 3.386, 6.17], [7.06, 3.482, 5.246], [5.882, 9.716, 1.865], [5.517, 5.988, 5.4], [8.861, 1.778, 1.064], [5.306, 9.074, 6.358], [3.29, 1.234, 2.886], [6.044, 0.993, 3.7], [3.264, 4.342, 1.736], [0.456, 5.808, 7.16], [4.531, 3.42, 4.198], [0.643, 8.445, 7.349], [2.458, 8.26, 9.507], [5.458, 2.571, 1.63], [5.162, 4.267, 7.229], [7.959, 5.085, 7.451], [1.481, 1.153, 0.483], [8.574, 6.631, 5.52], [0.388, 1.108, 3.207], [4.876, 1.797, 8.316], [8.396, 9.64, 3.402], [9.505, 3.166, 3.813], [5.708, 10.012, 8.545], [9.538, 6.907, 9.214]], "Zr": [[9.379, 7.252, 7.264], [3.661, 4.81, 5.754], [8.674, 4.515, 5.155], [8.912, 8.067, 0.273], [3.038, 8.307, 0.951], [1.585, 9.962, 6.348], [1.711, 7.781, 3.611], [4.536, 7.73, 5.065], [1.964, 6.9, 8.146], [2.926, 1.186, 9.346], [1.525, 4.897, 2.798], [8.867, 7.424, 3.555], [9.947, 1.279, 9.816], [0.785, 3.837, 7.884]]}}, "run_times": ["melt and quench on the learned potential PET-MAD-S 1.6 (with VASP's single points, to correct its pressure), 6 runs (97 to 102 atoms): 4,311 to 9,813 s each on 4 vCPUs (AMD EPYC).", "r²SCAN+rVV10 relaxation in VASP, 6 runs (97 to 102 atoms): 277 to 813 s each on 16 vCPUs (AMD EPYC).", "r²SCAN response to a field in VASP, 4 runs (97 to 102 atoms): 607 to 1,801 s each on 16 vCPUs (AMD EPYC, Intel Xeon).", "r²SCAN+rVV10 force constants in VASP, 4 runs (97 to 102 atoms): 388 to 607 s each on 16 vCPUs (AMD EPYC).", "r²SCAN+rVV10 elastic constants in VASP, 6 runs (97 to 102 atoms): 540 to 832 s each on 16 vCPUs (AMD EPYC, Intel Xeon).", "HSE06 levels in VASP, 4 runs (97 to 102 atoms): 161 to 235 s each on 16 vCPUs (AMD EPYC).", "r²SCAN optical spectrum in VASP, 4 runs (97 to 102 atoms): 603 to 843 s each on 16 vCPUs (AMD EPYC)."]}